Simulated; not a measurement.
{"formula": "Sc5Fe2Te2", "space_group": "Cmcm", "property": "relaxed structure and formation energy", "method": {"name": "r²SCAN", "program": "dft", "known_error": "On magnetic metals in our tests, it missed measured formation enthalpies by 0.08 eV per atom and volumes by 2% on average. Its competing phases and elements may have used any of our builds. Put on one zero, their energies agreed within 0.13 meV per atom in nine of ten, but about one magnetic run in fifty ended in another state."}, "notes": ["A learned potential took the relaxation's first steps, and DFT finished it. No distortion of lower symmetry was looked for, except any that an order of spins or orbitals brings, so the crystal may be unstable against one.", "The values with spin–orbit coupling rest on a further run, with no atom moved and the spins started along c. All the others leave it out.", "The hull is built from a list of measured and predicted phases of these elements, in the same method. Most of those were relaxed by a learned potential and then loosely by DFT, which in a few left the potential's cell as it was.", "In our tests the cohesive energies of 22 transition metals missed by 0.4 eV per atom on average, and a compound carries its elements' errors in proportion.", "The states at the Fermi level are averaged over about 0.1 eV.", "A label such as Sc1 counts that element's sites, in the structure's order.", "Our list of phases has no other structure of this formula, so none was compared.", "r²SCAN can give a metal moments that are too large, or that the real one lacks, and can choose the wrong order."], "caution": "Some of these results are doubtful; see the notes after them.", "structure": {"cell": {"a": 3.788, "b": 14.229, "c": 14.288}, "sites": [["Sc", "4c", 0, 0.1117, 0.25], ["Sc", "8f", 0, 0.2416, 0.6307], ["Sc", "8f", 0, 0.471, 0.1235], ["Fe", "4c", 0, 0.326, 0.25], ["Fe", "4c", 0, 0.9142, 0.25], ["Te", "8f", 0, 0.1211, 0.0395]], "relaxed_in": "r²SCAN", "before_relaxation": {"source": "a guess, made by putting other elements into another crystal's structure, and relaxing or resizing it with learned potentials", "space_group": "Cmcm", "cell": {"a": 3.783, "b": 14.293, "c": 14.297}, "sites": [["Sc", "4c", 0, 0.1096, 0.25], ["Sc", "8f", 0, 0.2422, 0.6324], ["Sc", "8f", 0, 0.4675, 0.1236], ["Fe", "4c", 0, 0.3249, 0.25], ["Fe", "4c", 0, 0.9138, 0.25], ["Te", "8f", 0, 0.1199, 0.0393]]}}, "values": {"formation_energy_eV_per_atom": -0.608, "energy_above_hull_meV_per_atom": 63, "cohesive_energy_eV_per_atom": 4.39, "band_gap_eV": 0.0, "states_at_fermi_level_per_eV_per_atom": 0.43, "unenhanced_sommerfeld_coefficient_mJ_per_K2_per_mol_of_atoms": 1.02, "density_g_per_cm3": 5.1, "volume_Å3_per_atom": 21.39, "magnetic_order": "antiferromagnetic", "kind_of_order_is_decided_in_this_method": false, "net_moment_μB_per_formula_unit": 0.0, "formation_energy_with_spin_orbit_eV_per_atom": -0.604, "band_gap_with_spin_orbit_eV": 0.0, "states_at_fermi_level_with_spin_orbit_per_eV_per_atom": 0.43, "dimensions_of_bonding": 3, "is_polar": false, "nearest_neighbours_Å": {"Fe–Fe": 2.27, "Sc–Fe": 2.72, "Sc–Te": 2.97}, "neighbours": {"Sc1": "2 Fe at 2.81 and 3.05 Å, 2 Te at 3.01 Å and 8 Sc (4 at 3.29 and 4 at 3.30 Å)", "Sc2": "3 Fe (2 at 2.72 and 1 at 2.80 Å), 3 Te (1 at 2.97 and 2 at 3.02 Å) and 5 Sc (2 at 3.29, 1 at 3.41 and 2 at 3.57 Å)", "Sc3": "3 Fe at 2.74 Å, 4 Te (2 at 3.10 and 2 at 3.27 Å) and 6 Sc at 3.30 to 3.62 Å", "Fe1": "2 Fe at 2.27 Å (113° apart) and 7 Sc (4 at 2.72, 2 at 2.74 and 1 at 3.05 Å)", "Fe2": "2 Fe at 2.27 Å (113° apart) and 7 Sc (4 at 2.74, 2 at 2.80 and 1 at 2.81 Å)", "Te": "8 Sc at 2.97 to 3.27 Å"}, "lowest_mixture_of_other_formulas": [{"formula": "Sc2Te", "space_group": "Pnma", "share_of_atoms": 0.667, "formation_energy_eV_per_atom": -0.924, "structure_is_from": "the Materials Project"}, {"formula": "ScFe2", "space_group": "Fd-3m", "share_of_atoms": 0.333, "formation_energy_eV_per_atom": -0.164, "structure_is_from": "the Materials Project"}], "energy_above_that_mixture_meV_per_atom": 63}, "notes_on_the_results": {"notes": ["Through its 2 Te, Sc1 shares corners with 14 Sc (Sc–Te–Sc 65 to 147°). Through its 3 Te, Sc2 shares edges with 4 Sc, and corners with 13 Sc (Sc–Te–Sc 66 to 158°). Through its 4 Te, Sc3 shares a face with 1 Sc, edges with 6 Sc, and corners with 12 Sc (Sc–Te–Sc 65 to 158°). That count leaves out Fe.", "The formation energy is relative to hcp Sc (ferromagnetic in r²SCAN, unlike the real metal; the moments lower that metal by about 40 meV per Sc atom), ferromagnetic bcc Fe and trigonal Te.", "The relaxed crystal is itself among the listed phases, one built by analogy with a form of Y₅Fe₂Te₂.", "The magnetic order is undecided, since the lowest states are too close to rank with confidence."]}, "run_times": {"relaxation_and_ground_state": ["The learned potential PET-OMat, first guess at the structure, which DFT may not use (18 atoms): 8 s on 4 vCPUs (AMD EPYC).", "r²SCAN single point (18 atoms, 24 k-points, spin-polarised): 41 s on 4 vCPUs (Intel Xeon).", "r²SCAN single point, 26 runs: from 17 s (18 atoms, 160 k-points, spin-polarised, light settings) to 3.8 min (36 atoms, 80 k-points, spin-polarised, light settings) on 16 vCPUs, summing to 30 min.", "r²SCAN relaxation, 2 runs (spin-polarised): 51 s (36 atoms, 48 k-points, 4 steps) and 55 s (18 atoms, 180 k-points, 6 steps) on 16 vCPUs (AMD EPYC).", "r²SCAN single point, 3 runs (18 atoms, spin-polarised, light settings): from 55 s (96 k-points) to 8.6 min (225 k-points) on 16 vCPUs, summing to 10 min.", "r²SCAN single point with band energies (36 atoms, 162 k-points, bands at 78 k-points, spin-polarised): 2.7 min on 16 vCPUs (Intel Xeon).", "r²SCAN single point with density of states (36 atoms, 32 k-points, 256-point k-mesh for the density of states, spin-polarised): 62 s on 16 vCPUs (AMD EPYC).", "r²SCAN+SOC single point with density of states (36 atoms, 32 k-points, 256-point k-mesh for the density of states): 6.5 min on 16 vCPUs (Intel Xeon).", "Together these used 14 vCPU-hours."]}}